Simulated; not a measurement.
{"formula": "Sr2NiTaO6", "space_group": "I4/m", "property": "magnetic ground state among collinear orders", "method": {"name": "r²SCAN+U (U = 2.4 eV on Ni)", "program": "dft", "known_error": "On oxides and halides with a U in our tests, it told rightly whether a magnet has a net moment or is an antiferromagnet in 158 of 184, missed measured ordered moments by 0.3 μB on average, and gave an order to 10 of 11 that really have none. Its competing phases and elements may have used any of our builds. Put on one zero, their energies agreed within 0.13 meV per atom in nine of ten, but about one magnetic run in fifty ended in another state."}, "notes": ["The moments are spins alone, and a site's is that within a sphere whose radius is about 0.4 of its atom's shortest bond.", "A label such as O1 counts that element's sites, in the structure's order.", "The values with spin–orbit coupling rest on a further run, with no atom moved and the spins started along c. All the others leave it out."], "caution": "Some of these results are doubtful; see the notes after them.", "values": {"magnetic_order": "antiferromagnetic", "kind_of_order_is_decided_in_this_method": false, "net_moment_μB_per_formula_unit": 0.0, "site_moments_μB": {"Ni": [1.03, -1.03], "O1": [0.06, -0.06], "O2": [0.05, -0.05]}, "with_spin_orbit": {"sizes_of_spin_moments_μB": {"Ni": 1.05}}, "without_it_on_the_same_k_points": {"sizes_of_spin_moments_μB": {"Ni": 1.05}}, "list_of_orders": [{"order": "spins opposed in none of the Ni–Ni pairs at 5.44 Å and all at 5.61 Å", "energy_meV_per_magnetic_atom": -0.5}, {"order": "parallel spins", "energy_meV_per_magnetic_atom": 0}, {"order": "the ground state's order (spins opposed in none of the Ni–Ni pairs at 5.44 Å and half at 5.61 Å)", "energy_meV_per_magnetic_atom": 0.0}, {"order": "spins opposed in all of the Ni–Ni pairs at 5.44 Å and half at 5.61 Å", "energy_meV_per_magnetic_atom": 5.5}]}, "structure": {"cell": {"a": 5.429, "c": 8.184}, "sites": [["Sr", "4d", 0, 0.5, 0.25], ["Ni", "2a", 0, 0, 0], ["Ta", "2b", 0, 0, 0.5], ["O", "4e", 0, 0, 0.2591], ["O", "8h", 0.2117, 0.278, 0]], "relaxed_in": "r²SCAN+U (U = 2.4 eV on Ni)", "starting_structure": "a calculated one, made by putting other elements into a structure from the Materials Project or the Crystallography Open Database and relaxing it with the learned potential PET-OMat"}, "ground_state": {"method": "r²SCAN+U", "program": "dft", "energy_above_hull_meV_per_atom": 31}, "notes_on_the_results": {"notes": ["By their coarse meshes of k-points, the list's energies can be several meV off.", "The magnetic order is undecided, since the lowest states are too close to rank with confidence. One of them has a net moment of 1.0 μB per formula unit, and the values are for another. Spins are parallel out to 5.43 Å, and opposed in half of the Ni–Ni pairs at 5.61 Å and in none at 7.68 Å. The spins form (001) layers 4.1 Å apart, two up and two down.", "This is the lowest state found from six collinear starts. The list's distances and energies, per Ni, are from rougher runs with fewer k-points, on the structure relaxed from parallel spins. With the two compared states relaxed and with the full k-points, this state lies 0.6 meV per Ni below parallel spins. The order that is lowest in the list ends 0.2 meV per Ni above this one. The list leaves out further states, from +17.9 up.", "The Ni ions lie on a symmetry axis and, by a rough count from the net moment, may have their d level partly filled, and no run started from a Jahn–Teller distortion that alternates from ion to ion. So r²SCAN+U could have missed a gap that needs such a distortion, or an order of the orbitals or charges.", "The electrons with a U may settle in several states, and this is the lowest that a search found in this cell.", "The crystal comes out as a metal with its U, which suits insulators: a U favours moments, and an order of charges or orbitals that would open a gap can be missed."]}}